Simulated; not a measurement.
{"material": "amorphous Pb₄₂Ge₂₅Bi₂₁Nb₁₂ oxide", "nominal_atomic_percent": {"Bi": 8.28, "Ge": 9.86, "Nb": 4.73, "O": 60.55, "Pb": 16.57}, "how_its_cells_were_made": "The learned potential PET-MAD-S 1.6 cooled 6 melts of about 102 atoms (starting temperature 3600 to 4200 K) at 80 to 92 K/ps, with its pressure corrected to DFT's, to 45% of their starting temperature, and then to 300 K in a few ps. VASP, in r²SCAN+rVV10 without spin, then relaxed each glass's atoms and volume at 0 K. Springs kept the hot anions from pairing. So fast a quench leaves more disorder than a real glass has, and the composition may really crystallise or unmix.", "cell": "Number 1 of 6. One cell's values scatter about the glass's.", "atoms_in_the_cell": {"Bi": 9, "Ge": 10, "Nb": 5, "O": 63, "Pb": 17}, "structure": {"method": "A learned potential's quench, last relaxed in r²SCAN+rVV10 by our DFT code.", "cubic_cell_side_angstrom": 12.097, "positions_angstrom": {"Bi": [[4.15, 6.89, 1.15], [4.05, 2.48, 11.03], [1.43, 0.88, 9.07], [6.4, 8.22, 4.2], [7.41, 1.43, 11.79], [10.81, 3.86, 7.49], [6.64, 9.13, 10.15], [4.19, 9.29, 6.97], [0.84, 8.05, 0.27]], "Ge": [[2.72, 4.0, 1.49], [4.69, 1.71, 2.24], [1.3, 8.97, 9.17], [9.13, 5.66, 4.58], [1.35, 2.6, 5.68], [4.74, 11.94, 9.22], [8.64, 4.63, 11.24], [11.58, 10.4, 1.88], [9.28, 0.59, 2.19], [2.96, 0.31, 4.5]], "Nb": [[10.89, 2.11, 10.68], [6.99, 10.11, 1.22], [1.63, 6.57, 7.3], [7.56, 3.62, 6.03], [9.35, 9.87, 7.04]], "O": [[0.39, 10.41, 9.15], [0.19, 5.68, 6.6], [3.74, 10.98, 8.17], [7.25, 3.57, 11.33], [5.26, 1.32, 0.62], [2.07, 1.97, 7.14], [3.48, 0.51, 2.78], [3.58, 0.39, 10.45], [2.81, 8.48, 1.42], [10.94, 9.87, 6.1], [1.44, 1.25, 4.51], [9.2, 2.68, 6.87], [2.21, 2.71, 9.9], [2.3, 8.63, 7.7], [5.53, 9.38, 11.97], [8.66, 2.07, 1.34], [0.07, 10.98, 3.4], [0.41, 7.48, 8.68], [1.2, 3.55, 2.28], [2.22, 3.99, 5.17], [10.61, 6.43, 4.12], [9.24, 4.94, 0.76], [5.3, 1.35, 8.54], [10.31, 11.46, 1.28], [5.42, 10.31, 2.25], [0.56, 10.18, 0.48], [10.74, 1.54, 2.85], [9.88, 3.84, 10.2], [5.27, 8.41, 8.47], [6.91, 1.81, 6.13], [6.38, 4.21, 4.69], [9.45, 9.25, 8.81], [2.53, 5.43, 8.42], [8.39, 6.3, 10.68], [8.88, 3.99, 4.06], [6.24, 11.19, 9.78], [8.64, 11.57, 6.99], [7.75, 11.83, 1.31], [8.81, 5.37, 6.29], [5.23, 6.96, 2.97], [8.8, 0.07, 3.81], [2.66, 10.76, 4.96], [2.08, 8.59, 10.69], [7.86, 9.01, 2.39], [7.98, 6.8, 3.85], [6.19, 1.71, 3.16], [2.77, 2.31, 0.59], [10.98, 8.1, 11.13], [11.66, 2.3, 8.84], [0.09, 0.69, 10.84], [11.19, 8.68, 2.06], [9.43, 1.0, 10.76], [8.14, 9.48, 11.8], [11.5, 2.82, 0.2], [5.65, 7.04, 5.83], [3.02, 4.79, 11.95], [8.19, 8.71, 6.2], [2.52, 6.93, 5.69], [11.72, 2.91, 5.79], [2.85, 5.68, 2.3], [6.66, 4.28, 7.46], [4.24, 3.44, 2.38], [4.28, 0.98, 5.4]], "Pb": [[3.64, 10.55, 0.79], [6.96, 6.72, 7.57], [7.84, 1.21, 8.2], [0.84, 1.35, 1.48], [10.73, 10.6, 10.72], [9.78, 8.58, 3.91], [10.72, 3.82, 2.17], [1.0, 5.59, 4.13], [6.55, 0.1, 4.66], [0.94, 9.43, 4.8], [9.24, 7.48, 0.53], [4.37, 5.43, 4.65], [10.24, 7.09, 9.24], [7.09, 3.87, 2.5], [10.77, 0.61, 4.95], [1.43, 4.73, 10.32], [4.36, 2.66, 6.92]]}}, "density": {"method": "The volume that VASP's r²SCAN+rVV10 gave after the learned potential's quench.", "known_error": "It was 4% from the measured density (root mean square) in 45 oxide glasses and dense films.", "g_per_cm3": 7.13}, "thermal_conductivity": {"method": "Calculated by the harmonic theory of Allen and Feldman, in r²SCAN+rVV10 without spin, by our plane-wave PAW DFT code. That relaxed the cell's atoms again at its volume, to 0.003 eV/Å, and found its force constants by perturbation theory, at 500 eV and Γ. They were interpolated to 4×4×4 wavevectors, with the long-ranged forces of the Born charges. A mode's diffusivity sums its couplings to the others by the heat flux, and we gave that sum's delta function a Gaussian's standard deviation of 0.78 meV, which is four spacings of the lower half of the modes. The modes have Bose–Einstein statistics, and the structure is frozen at every temperature. Anharmonicity, the long free paths of sound waves, any electrons' heat and a film's interfaces are left out.", "known_error": "It usually reads low, and it failed its check on films. For about 55 bulk oxide glasses at room temperature, it gave a median 0.8 of the measured value, and 0.65 to 1.1 for eight in ten. About a quarter of those were measured as diffusivities, which we multiplied by our own heat capacities. For 19 oxide and nitride films the median was 0.8 too, but that range was 0.5 to 1.6, and it predicted the changes between one laboratory's films no better than assuming none. In–Zn and In–Ga–Zn oxides read 0.45 to 0.75, and no oxide of Hf or Zr could be checked. Other temperatures are nearly unchecked, and the cold values can be much lower still, as Si₃N₄'s was at 100 K.", "at_300_k_w_per_m_k": 0.396, "along_x_y_and_z_at_300_k_w_per_m_k": [0.414, 0.395, 0.378], "by_temperature_w_per_m_k": {"100 K": 0.244, "150 K": 0.303, "200 K": 0.345, "250 K": 0.375, "300 K": 0.396, "400 K": 0.423, "500 K": 0.439, "600 K": 0.448}}, "dielectric_response": {"method": "Perturbation theory in r²SCAN+rVV10 by our DFT code, on a shifted 2×2×2 mesh, with the ions' part from the harmonic modes at Γ. One soft mode can dominate that part in a cell.", "known_error": "These weren't themselves checked against measurements. In 356 oxide cells both constants were a median 2% above those of a method in VASP, whose static constant erred by about 25% against measured oxides. That one was 1.6 to 1.8 times too high for five of nine films with much La or Zr, and only 0.4 to 0.6 of the four highest measured constants, those of Nb₂O₅, SrTa₂O₆, LaLuO₃ and a bismuth borate.", "electronic_dielectric_constant": 4.5, "static_dielectric_constant": 21.5, "mean_born_charges_e": {"Bi": 3.99, "Ge": 3.46, "Nb": 4.87, "O": -2.35, "Pb": 3.12}}, "run_times": ["r²SCAN+rVV10 relaxation, perturbation theory with a field and Allen–Feldman sums in our DFT code (104 atoms): 1,078 s on 16 vCPUs (Intel Xeon)."]}